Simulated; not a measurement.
{"formula": "Ni2TaGa", "space_group": "P6_3/mmc", "property": "electric field gradients and quadrupole couplings", "method": {"name": "r²SCAN", "program": "our DFT code", "known_error": "In our tests on 74 crystals, none a known magnet or with a U, 83 quadrupole couplings lay typically 10% from the measured ones, but small ones can be far off, and in four salts with nearly degenerate d orbitals Fe's Mössbauer splittings were mostly 1.6 to 3 times too large."}, "notes": ["The gradients are for atoms at rest. Vzz is the tensor's principal value of largest size. A coupling is the size of eQVzz/h, for the isotope's tabulated quadrupole moment Q (Stone, IAEA, INDC(NDS)-0833, 2021).", "Spin–orbit coupling is left out, which can move the gradients at and beside Ta. In our tests it moved some heavy elements' by next to nothing, and Bi's in Bi₂Se₃ by over half.", "The gradient at Ni is less sure than the known error says. In our repeats of gradients over 0.3 × 10²¹ V/m² that passed our other checks, our DFT code's and VASP's sizes differed by over a quarter at 17 of 48 sites of Ni and 12 of 44 of Ir, against 4% of all others.", "The gradients are those of the magnetic state, whose order, uneven filling of the orbitals or slight distortion can give a site a gradient or an asymmetry that the structure's symmetry forbids. Where it makes a site's atoms differ, the largest is given. An NQR line leaves out the hyperfine field of that order, which would split it."], "caution": "Some of these results are doubtful; see the notes after them.", "structure": {"cell": {"a": 4, "c": 7.663}, "sites": [["Ni", "4f", "1/3", "2/3", 0.5878], ["Ta", "2c", "1/3", "2/3", 0.25], ["Ga", "2a", 0, 0, 0]], "relaxed_in": "r²SCAN", "starting_structure": "a calculated one from the Alexandria database"}, "values": {"sites": {"Ni": {"Vzz_1e21_V_per_m2": -0.45, "asymmetry": 0.0, "isotope": "61Ni", "quadrupole_coupling_size_MHz": 1.77, "highest_NQR_line_MHz": 0.885}, "Ta": {"Vzz_1e21_V_per_m2": -22.2, "asymmetry": 0.0, "isotope": "181Ta", "quadrupole_coupling_size_MHz": 1705, "highest_NQR_line_MHz": 365}, "Ga": {"Vzz_1e21_V_per_m2": 11.5, "asymmetry": 0.0, "Vzz_axis": "along c", "isotope": "69Ga", "quadrupole_coupling_size_MHz": 47.5, "highest_NQR_line_MHz": 23.8}}}, "ground_state": {"method": "r²SCAN", "program": "our DFT code", "energy_above_hull_meV_per_atom": 0, "magnetic_order": "ferromagnetic", "kind_of_order_is_decided_in_this_method": false}, "notes_on_the_results": {"notes": ["By Löwdin's projections, Ga's p orbital along the axis of Vzz holds 0.82 electrons, and the two across it 1.00 each on average. These counts move charge from anions to cations, so they compare only between sites with like neighbours, and to about 0.03 electron. In our tests an imbalance of under 0.2 electron followed the gradient poorly.", "At Ni and Ta, a coarser mesh of k-points may change the gradient by up to a quarter, or by 0.04 × 10²¹ V/m² where it is small.", "The remaining notes are on the crystal's structure and ground state.", "The magnetic order is undecided, since the lowest states are too close to rank with confidence. DFT often gives a metal weak moments that the real one lacks, so this one's may not be real."]}, "run_times": {"this_property": ["Our DFT code, r²SCAN single point with electric field gradients, 2 runs (8 atoms, spin-polarised): 35 s (2,304 k-points) and 1.8 min (4,400 k-points) on 16 vCPUs.", "Our DFT code, r²SCAN single point (8 atoms, 1,008 k-points, spin-polarised): 2.3 min on 4 vCPUs (Intel Xeon).", "Together these used 47 vCPU-minutes."]}}